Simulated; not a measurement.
{"formula": "Pb2MnWO6", "space_group": "Pnma", "property": "Bader charges", "method": {"name": "r²SCAN+U (U = 1.7 eV on Mn and 3 eV on W), with Bader's analysis of the density", "program": "our DFT code", "known_error": "In our tests on over 100 crystals, our DFT code's and VASP's mean charges of an element differed by 0.01 e in the median, and by about 0.3 e at most, in perchlorates, where our DFT code's match a calculation with all the electrons."}, "notes": ["Sites are numbered by element in the order of the structure's list, and are given only where an element's atoms differ by 0.05 e or more.", "A Bader charge is not an oxidation state: in a salt it's usually smaller, and in an alloy it also counts how the atoms share the space.", "Our own script averages the atoms' charges, and gives any maximum of the density on a bond between two like atoms of a non-metal or metalloid to those atoms.", "The values leave out spin–orbit coupling.", "The remaining notes are on the crystal's structure and ground state.", "In our tests on oxides, the gap in r²SCAN with a U missed measured ones by 0.5 eV on average, and was about as often too wide as too narrow.", "r²SCAN+U can choose the wrong magnetic order, or give one to a crystal that really has none."], "values": {"mean_charges_e": {"Pb": 1.41, "Mn": 1.59, "W": 3.14, "O": -1.26}, "charges_of_unlike_sites_e": {"O1": -1.24, "O2": -1.19, "O3": -1.32, "O4": -1.26, "O5": -1.27}, "mean_basin_volumes_Å3": {"Pb": 20.7, "Mn": 9.9, "W": 8.7, "O": 13.0}}, "structure": {"cell": {"a": 11.76, "b": 7.984, "c": 5.877}, "sites": [["Pb", "8d", 0.1505, 0.0064, 0.2059], ["Mn", "4c", 0.3856, 0.25, 0.2374], ["W", "4c", 0.1154, 0.25, 0.7505], ["O", "4c", 0.0062, 0.25, 0.9833], ["O", "4c", 0.0174, 0.25, 0.5142], ["O", "4c", 0.2332, 0.25, 0.0428], ["O", "4c", 0.252, 0.25, 0.565], ["O", "8d", 0.1396, 0.0131, 0.788]], "relaxed_in": "r²SCAN+U (U = 1.7 eV on Mn and 3 eV on W)", "starting_structure": "a calculated one from the Materials Project"}, "ground_state": {"method": "r²SCAN+U", "program": "our DFT code", "energy_above_hull_meV_per_atom": 0, "magnetic_order": "antiferromagnetic"}, "run_times": {"this_property": ["Our DFT code, r²SCAN+U single point with Bader charges (40 atoms, 80 k-points, spin-polarised): 2.2 min on 16 vCPUs (AMD EPYC)."]}}